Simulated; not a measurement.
{"material": "amorphous Ta₀.₉Nb₀.₁O₂.₅ on 4H-SiC", "family": "amorphous insulators on GaN and silicon carbide", "design": {"channel": "4H-SiC", "host": "Ta", "guest": "Nb", "share": 0.1, "nitrogen": 0}, "what": "one periodic stack of partly crystallised Ta₀.₉Nb₀.₁O₂.₅ and 4H-SiC(0001), with two interfaces", "formula": "Nb3Ta23C120H24O77Si120", "method": "Quenched from the melt with the learned potential PET-MAD, and partly relaxed in r²SCAN with the channel's inner planes held. The barriers use this stack's line-up, HSE06 edges for the channel, and dielectric-dependent PBE0 edges for the vibrating glass. The channel is two mirrored halves, whose backs are capped with hydrogen and face each other across a gap.", "check_against_measurements": {"summary": "Barriers for holes were compared with 18 photoemission values from three groups, mostly of simple oxides on GaN. A change of insulator within one group's values was 0.63 eV off, against 1.03 eV for predicting no change, but among the metal oxides alone it was hardly better than predicting no change. Barriers for electrons failed the same check (1.6 eV off, no better than no change), and oxynitrides, the interface's own dipole and the other properties are unchecked.", "properties": {"barrier for holes": {"bar": "missed, with an error in a change of 0.63 eV, where 0.5 was allowed and predicting no change gives 1.03", "least_change_taken_as_resolved": "0.65 eV"}}, "failed": {"barrier for electrons": "an error in a change of 1.63 eV, against a bar of 0.50 and 1.60 for predicting no change"}}, "known_limit": "Against 12 measured cases on GaN and SiC, ten of this method's conduction edges were within about 0.8 eV, as often high as low. MgO's was about 3 eV too low, and that of an oxide of Al and Ti 1.5 eV too high. So a change in the barrier for electrons between insulators was no better than predicting none.", "caveats": ["By our own rule, a cell is partly crystallised if its cations' strongest Bragg peak is over half a perfect crystal's. Glassy ones have 0.15 to 0.4 of it, and some lie between.", "The hybrid's gaps of these glasses can miss those of real films by about 2 eV either way. Silica's is 9.9 eV against a measured 8.9 (Afanas'ev and Stesmans, 2000), and MgO's barriers on GaN are 2.3 eV for holes and 0.1 for electrons, against a measured 1.2 and 2.8 (Supardan and colleagues, 2019)."], "quench_ps": 13.8, "partly_crystallised": true, "strongest_bragg_peak_of_the_cations": 0.508, "barriers_ev": {"electrons": 0.304, "holes": 2.009}, "r2scan_gap_at_one_k_point_ev": 2.533, "largest_force_left_ev_angstrom": 0.127, "structure_from_learned_potential": {"lattice_angstrom": [[9.228, 5.328, 0.0], [-9.228, 5.328, 0.0], [0.0, 0.0, 44.739]], "sites_fractional": [["Si", 0.0033, 0.4999, 0.6157], ["Si", 0.1627, 0.837, 0.6137], ["Si", 0.0008, 0.0047, 0.6119], ["Si", 0.1667, 0.3355, 0.6105], ["Si", 0.3342, 0.6719, 0.6123], ["Si", 0.3317, 0.1738, 0.6128], ["Si", 0.5012, 0.5029, 0.6126], ["Si", 0.6639, 0.8353, 0.6137], ["Si", 0.4987, 0.0048, 0.6101], ["Si", 0.6632, 0.3374, 0.6119], ["Si", 0.837, 0.6737, 0.6136], ["Si", 0.8302, 0.1723, 0.6126], ["C", 0.165, 0.6689, 0.6001], ["C", 0.3309, 0.0041, 0.5994], ["C", 0.1661, 0.1689, 0.5972], ["C", 0.335, 0.5051, 0.5988], ["C", 0.5, 0.8375, 0.5979], ["C", 0.4985, 0.3367, 0.5978], ["C", 0.6678, 0.6706, 0.5995], ["C", 0.8311, 0.0033, 0.5999], ["C", 0.6647, 0.1713, 0.5977], ["C", 0.8359, 0.5032, 0.6007], ["C", 0.9995, 0.8376, 0.5978], ["C", 0.9988, 0.3358, 0.5985], ["Si", 0.1657, 0.6666, 0.5571], ["Si", 0.3323, 0.0006, 0.5565], ["Si", 0.1666, 0.1666, 0.5558], ["Si", 0.3339, 0.5011, 0.5564], ["Si", 0.5002, 0.8338, 0.556], ["Si", 0.4995, 0.3337, 0.556], ["Si", 0.6671, 0.6676, 0.5568], ["Si", 0.8328, 0.0004, 0.5568], ["Si", 0.6664, 0.1675, 0.5558], ["Si", 0.8344, 0.5008, 0.5572], ["Si", 0.9999, 0.8339, 0.5562], ["Si", 0.9995, 0.334, 0.5564], ["C", 0.1667, 0.5, 0.5423], ["C", 0.3333, 0.8333, 0.5423], ["C", 0.1667, 1.0, 0.5423], ["C", 0.3333, 0.3333, 0.5423], ["C", 0.5, 0.6667, 0.5423], ["C", 0.5, 0.1667, 0.5423], ["C", 0.6667, 0.5, 0.5423], ["C", 0.8333, 0.8333, 0.5423], ["C", 0.6667, 1.0, 0.5423], ["C", 0.8333, 0.3333, 0.5423], ["C", 0.0, 0.6667, 0.5423], ["C", 0.0, 0.1667, 0.5423], ["Si", 0.1667, 0.5, 0.5], ["Si", 0.3333, 0.8333, 0.5], ["Si", 0.1667, 1.0, 0.5], ["Si", 0.3333, 0.3333, 0.5], ["Si", 0.5, 0.6667, 0.5], ["Si", 0.5, 0.1667, 0.5], ["Si", 0.6667, 0.5, 0.5], ["Si", 0.8333, 0.8333, 0.5], ["Si", 0.6667, 1.0, 0.5], ["Si", 0.8333, 0.3333, 0.5], ["Si", 0.0, 0.6667, 0.5], ["Si", 0.0, 0.1667, 0.5], ["C", 0.1667, 0.6667, 0.4859], ["C", 0.3333, 0.0, 0.4859], ["C", 0.1667, 0.1667, 0.4859], ["C", 0.3333, 0.5, 0.4859], ["C", 0.5, 0.8333, 0.4859], ["C", 0.5, 0.3333, 0.4859], ["C", 0.6667, 0.6667, 0.4859], ["C", 0.8333, 0.0, 0.4859], ["C", 0.6667, 0.1667, 0.4859], ["C", 0.8333, 0.5, 0.4859], ["C", 0.0, 0.8333, 0.4859], ["C", 0.0, 0.3333, 0.4859], ["Si", 0.1667, 0.6667, 0.4437], ["Si", 0.3333, 0.0, 0.4437], ["Si", 0.1667, 0.1667, 0.4437], ["Si", 0.3333, 0.5, 0.4437], ["Si", 0.5, 0.8333, 0.4437], ["Si", 0.5, 0.3333, 0.4437], ["Si", 0.6667, 0.6667, 0.4437], ["Si", 0.8333, 0.0, 0.4437], ["Si", 0.6667, 0.1667, 0.4437], ["Si", 0.8333, 0.5, 0.4437], ["Si", 0.0, 0.8333, 0.4437], ["Si", 0.0, 0.3333, 0.4437], ["C", 1.0, 0.5, 0.4298], ["C", 0.1667, 0.8333, 0.4298], ["C", 0.0, 0.0, 0.4298], ["C", 0.1667, 0.3333, 0.4298], ["C", 0.3333, 0.6667, 0.4298], ["C", 0.3333, 0.1667, 0.4298], ["C", 0.5, 0.5, 0.4298], ["C", 0.6667, 0.8333, 0.4298], ["C", 0.5, 1.0, 0.4298], ["C", 0.6667, 0.3333, 0.4298], ["C", 0.8333, 0.6667, 0.4298], ["C", 0.8333, 0.1667, 0.4298], ["Si", 1.0, 0.5, 0.3874], ["Si", 0.1667, 0.8333, 0.3874], ["Si", 0.0, 0.0, 0.3874], ["Si", 0.1667, 0.3333, 0.3874], ["Si", 0.3333, 0.6667, 0.3874], ["Si", 0.3333, 0.1667, 0.3874], ["Si", 0.5, 0.5, 0.3874], ["Si", 0.6667, 0.8333, 0.3874], ["Si", 0.5, 1.0, 0.3874], ["Si", 0.6667, 0.3333, 0.3874], ["Si", 0.8333, 0.6667, 0.3874], ["Si", 0.8333, 0.1667, 0.3874], ["C", 0.1667, 0.6667, 0.3733], ["C", 0.3333, 0.0, 0.3733], ["C", 0.1667, 0.1667, 0.3733], ["C", 0.3333, 0.5, 0.3733], ["C", 0.5, 0.8333, 0.3733], ["C", 0.5, 0.3333, 0.3733], ["C", 0.6667, 0.6667, 0.3733], ["C", 0.8333, 0.0, 0.3733], ["C", 0.6667, 0.1667, 0.3733], ["C", 0.8333, 0.5, 0.3733], ["C", 0.0, 0.8333, 0.3733], ["C", 0.0, 0.3333, 0.3733], ["H", 0.1667, 0.6667, 0.3494], ["H", 0.3333, 0.0, 0.3494], ["H", 0.1667, 0.1667, 0.3494], ["H", 0.3333, 0.5, 0.3494], ["H", 0.5, 0.8333, 0.3494], ["H", 0.5, 0.3333, 0.3494], ["H", 0.6667, 0.6667, 0.3494], ["H", 0.8333, 0.0, 0.3494], ["H", 0.6667, 0.1667, 0.3494], ["H", 0.8333, 0.5, 0.3494], ["H", 0.0, 0.8333, 0.3494], ["H", 0.0, 0.3333, 0.3494], ["Si", 0.0037, 0.5021, 0.9998], ["Si", 0.1652, 0.8288, 0.9981], ["Si", 0.9993, 0.998, 0.0005], ["Si", 0.1716, 0.3346, 0.0008], ["Si", 0.3387, 0.669, 0.9998], ["Si", 0.3334, 0.1659, 0.9993], ["Si", 0.5006, 0.5022, 1.0], ["Si", 0.6679, 0.8342, 0.0008], ["Si", 0.4995, 0.0034, 0.9989], ["Si", 0.6671, 0.332, 0.9994], ["Si", 0.8357, 0.6681, 0.0002], ["Si", 0.8352, 0.1703, 0.001], ["C", 0.1699, 0.6669, 0.0135], ["C", 0.3308, 0.9982, 0.0129], ["C", 0.1673, 0.1652, 0.0139], ["C", 0.3361, 0.5026, 0.0149], ["C", 0.5022, 0.8374, 0.0137], ["C", 0.5006, 0.3338, 0.0133], ["C", 0.6681, 0.6669, 0.0143], ["C", 0.8341, 0.0016, 0.0141], ["C", 0.6661, 0.1668, 0.0145], ["C", 0.8344, 0.4996, 0.0135], ["C", 0.0024, 0.8327, 0.0143], ["C", 0.0041, 0.3361, 0.0141], ["Si", 0.1672, 0.6667, 0.0559], ["Si", 0.3324, 0.9994, 0.0556], ["Si", 0.1669, 0.1661, 0.0561], ["Si", 0.3338, 0.5007, 0.0565], ["Si", 0.5004, 0.8344, 0.056], ["Si", 0.5002, 0.3334, 0.0558], ["Si", 0.6668, 0.6664, 0.0563], ["Si", 0.8333, 0.0002, 0.0563], ["Si", 0.6661, 0.1664, 0.0562], ["Si", 0.8333, 0.4998, 0.0559], ["Si", 0.0009, 0.8333, 0.0561], ["Si", 0.001, 0.3342, 0.0562], ["C", 0.1667, 0.5, 0.0702], ["C", 0.3333, 0.8333, 0.0702], ["C", 0.1667, 1.0, 0.0702], ["C", 0.3333, 0.3333, 0.0702], ["C", 0.5, 0.6667, 0.0702], ["C", 0.5, 0.1667, 0.0702], ["C", 0.6667, 0.5, 0.0702], ["C", 0.8333, 0.8333, 0.0702], ["C", 0.6667, 1.0, 0.0702], ["C", 0.8333, 0.3333, 0.0702], ["C", 0.0, 0.6667, 0.0702], ["C", 0.0, 0.1667, 0.0702], ["Si", 0.1667, 0.5, 0.1126], ["Si", 0.3333, 0.8333, 0.1126], ["Si", 0.1667, 1.0, 0.1126], ["Si", 0.3333, 0.3333, 0.1126], ["Si", 0.5, 0.6667, 0.1126], ["Si", 0.5, 0.1667, 0.1126], ["Si", 0.6667, 0.5, 0.1126], ["Si", 0.8333, 0.8333, 0.1126], ["Si", 0.6667, 1.0, 0.1126], ["Si", 0.8333, 0.3333, 0.1126], ["Si", 0.0, 0.6667, 0.1126], ["Si", 0.0, 0.1667, 0.1126], ["C", 0.1667, 0.6667, 0.1267], ["C", 0.3333, 0.0, 0.1267], ["C", 0.1667, 0.1667, 0.1267], ["C", 0.3333, 0.5, 0.1267], ["C", 0.5, 0.8333, 0.1267], ["C", 0.5, 0.3333, 0.1267], ["C", 0.6667, 0.6667, 0.1267], ["C", 0.8333, 0.0, 0.1267], ["C", 0.6667, 0.1667, 0.1267], ["C", 0.8333, 0.5, 0.1267], ["C", 0.0, 0.8333, 0.1267], ["C", 0.0, 0.3333, 0.1267], ["Si", 0.1667, 0.6667, 0.1688], ["Si", 0.3333, 0.0, 0.1688], ["Si", 0.1667, 0.1667, 0.1688], ["Si", 0.3333, 0.5, 0.1688], ["Si", 0.5, 0.8333, 0.1688], ["Si", 0.5, 0.3333, 0.1688], ["Si", 0.6667, 0.6667, 0.1688], ["Si", 0.8333, 0.0, 0.1688], ["Si", 0.6667, 0.1667, 0.1688], ["Si", 0.8333, 0.5, 0.1688], ["Si", 0.0, 0.8333, 0.1688], ["Si", 0.0, 0.3333, 0.1688], ["C", 1.0, 0.5, 0.1828], ["C", 0.1667, 0.8333, 0.1828], ["C", 0.0, 0.0, 0.1828], ["C", 0.1667, 0.3333, 0.1828], ["C", 0.3333, 0.6667, 0.1828], ["C", 0.3333, 0.1667, 0.1828], ["C", 0.5, 0.5, 0.1828], ["C", 0.6667, 0.8333, 0.1828], ["C", 0.5, 1.0, 0.1828], ["C", 0.6667, 0.3333, 0.1828], ["C", 0.8333, 0.6667, 0.1828], ["C", 0.8333, 0.1667, 0.1828], ["Si", 1.0, 0.5, 0.2251], ["Si", 0.1667, 0.8333, 0.2251], ["Si", 0.0, 0.0, 0.2251], ["Si", 0.1667, 0.3333, 0.2251], ["Si", 0.3333, 0.6667, 0.2251], ["Si", 0.3333, 0.1667, 0.2251], ["Si", 0.5, 0.5, 0.2251], ["Si", 0.6667, 0.8333, 0.2251], ["Si", 0.5, 1.0, 0.2251], ["Si", 0.6667, 0.3333, 0.2251], ["Si", 0.8333, 0.6667, 0.2251], ["Si", 0.8333, 0.1667, 0.2251], ["C", 0.1667, 0.6667, 0.2392], ["C", 0.3333, 0.0, 0.2392], ["C", 0.1667, 0.1667, 0.2392], ["C", 0.3333, 0.5, 0.2392], ["C", 0.5, 0.8333, 0.2392], ["C", 0.5, 0.3333, 0.2392], ["C", 0.6667, 0.6667, 0.2392], ["C", 0.8333, 0.0, 0.2392], ["C", 0.6667, 0.1667, 0.2392], ["C", 0.8333, 0.5, 0.2392], ["C", 0.0, 0.8333, 0.2392], ["C", 0.0, 0.3333, 0.2392], ["H", 0.1667, 0.6667, 0.2631], ["H", 0.3333, 0.0, 0.2631], ["H", 0.1667, 0.1667, 0.2631], ["H", 0.3333, 0.5, 0.2631], ["H", 0.5, 0.8333, 0.2631], ["H", 0.5, 0.3333, 0.2631], ["H", 0.6667, 0.6667, 0.2631], ["H", 0.8333, 0.0, 0.2631], ["H", 0.6667, 0.1667, 0.2631], ["H", 0.8333, 0.5, 0.2631], ["H", 0.0, 0.8333, 0.2631], ["H", 0.0, 0.3333, 0.2631], ["O", 0.3166, 0.9633, 0.7469], ["O", 0.4737, 0.3063, 0.9169], ["Ta", 0.3276, 0.3371, 0.935], ["O", 0.8319, 0.8076, 0.701], ["Nb", 0.611, 0.6419, 0.8351], ["O", 0.1505, 0.6697, 0.8963], ["O", 0.5229, 0.2111, 0.6957], ["O", 0.9856, 0.3237, 0.9146], ["O", 0.3507, 0.6948, 0.6488], ["O", 0.8342, 0.9837, 0.9154], ["O", 0.4019, 0.0361, 0.8974], ["O", 0.8872, 0.1224, 0.8666], ["O", 0.6456, 0.1858, 0.7596], ["O", 0.0446, 0.2521, 0.6959], ["O", 0.8677, 0.1341, 0.791], ["Ta", 0.0151, 0.4106, 0.6925], ["Ta", 0.1774, 0.6357, 0.8494], ["O", 0.1943, 0.3347, 0.9651], ["O", 0.6766, 0.1863, 0.9148], ["Ta", 0.7187, 0.705, 0.7347], ["O", 0.5098, 0.4943, 0.649], ["O", 0.3698, 0.5132, 0.9143], ["Ta", 0.4952, 0.8541, 0.6723], ["O", 0.49, 0.0186, 0.9626], ["O", 0.4093, 0.4355, 0.796], ["O", 0.8682, 0.4482, 0.793], ["O", 0.4563, 0.4753, 0.8513], ["O", 0.0187, 0.4867, 0.6527], ["O", 0.0762, 0.7111, 0.7674], ["Ta", 0.446, 0.0358, 0.8523], ["O", 0.9997, 0.5061, 0.9627], ["O", 0.9754, 0.8738, 0.7997], ["Ta", 0.1669, 0.1915, 0.6761], ["Ta", 0.4926, 0.1469, 0.9307], ["Ta", 0.966, 0.0275, 0.7803], ["O", 0.8175, 0.351, 0.6976], ["O", 0.3256, 0.7279, 0.7621], ["O", 0.1465, 0.2224, 0.8], ["O", 0.3634, 0.6792, 0.9635], ["O", 0.4278, 0.2051, 0.8493], ["O", 0.8096, 0.1862, 0.6485], ["O", 0.0324, 0.6535, 0.8317], ["O", 0.2725, 0.6048, 0.8167], ["O", 0.8676, 0.5038, 0.917], ["O", 0.3174, 0.837, 0.852], ["Ta", 0.6714, 0.1893, 0.6778], ["O", 0.1285, 0.0226, 0.6963], ["O", 0.8152, 0.8957, 0.7559], ["O", 0.1138, 0.4412, 0.8625], ["Ta", 0.2747, 0.2796, 0.7638], ["O", 0.5037, 0.0086, 0.6482], ["Nb", 0.8541, 0.834, 0.9358], ["Ta", 0.3854, 0.6103, 0.779], ["O", 0.6959, 0.8087, 0.8605], ["O", 0.6436, 0.3281, 0.6487], ["O", 0.8411, 0.1943, 0.9653], ["O", 0.3329, 0.3273, 0.6988], ["O", 0.9524, 0.34, 0.7412], ["O", 0.1481, 0.8428, 0.6497], ["O", 0.5359, 0.8401, 0.9078], ["O", 0.328, 0.1615, 0.796], ["O", 0.472, 0.0428, 0.809], ["Ta", 0.7078, 0.9593, 0.8836], ["O", 0.6433, 0.8331, 0.6504], ["O", 0.5354, 0.6676, 0.7467], ["O", 0.7919, 0.6302, 0.7628], ["O", 0.49, 0.5063, 0.9633], ["O", 0.2605, 0.4439, 0.7542], ["O", 0.6667, 0.8207, 0.9642], ["Ta", 0.9291, 0.662, 0.7949], ["O", 0.1485, 0.5676, 0.7133], ["O", 0.1547, 0.8034, 0.9616], ["O", 0.014, 0.0132, 0.6487], ["Ta", 0.5153, 0.3795, 0.6816], ["O", 0.6435, 0.018, 0.6959], ["O", 0.4376, 0.2683, 0.7493], ["Ta", 0.9996, 0.8369, 0.6781], ["O", 0.9881, 0.8063, 0.9132], ["O", 0.6228, 0.0536, 0.8611], ["Ta", 0.0611, 0.2649, 0.882], ["Ta", 0.8402, 0.329, 0.9363], ["O", 0.8461, 0.6819, 0.9638], ["O", 0.1036, 0.1103, 0.7493], ["O", 0.9819, 0.9796, 0.9644], ["Ta", 0.5034, 0.6859, 0.9345], ["O", 0.6746, 0.6904, 0.9185], ["O", 0.3443, 0.1764, 0.9622], ["O", 0.8564, 0.6947, 0.6496], ["O", 0.1775, 0.2199, 0.8557], ["Nb", 0.8398, 0.2819, 0.7728], ["Ta", 0.4471, 0.1134, 0.7705], ["Ta", 0.2098, 0.7598, 0.7327], ["O", 0.057, 0.7504, 0.7076], ["Ta", 0.0421, 0.6723, 0.928], ["O", 0.3684, 0.8171, 0.7037], ["Ta", 0.329, 0.2886, 0.8295], ["O", 0.1667, 0.3268, 0.6463], ["O", 0.6324, 0.5248, 0.7075], ["O", 0.561, 0.7227, 0.8045], ["O", 0.7541, 0.6087, 0.8233], ["O", 0.1681, 0.22, 0.9113], ["O", 0.669, 0.3204, 0.9627], ["O", 0.3278, 0.1938, 0.6494]]}, "structure_after_r2scan": {"lattice_angstrom": [[9.228, 5.328, 0.0], [-9.228, 5.328, 0.0], [0.0, 0.0, 44.739]], "sites_fractional": [["Si", 0.0012, 0.4992, 0.6128], ["Si", 0.1626, 0.8333, 0.6131], ["Si", 0.9995, 0.9994, 0.6122], ["Si", 0.1629, 0.3332, 0.6122], ["Si", 0.332, 0.6691, 0.6116], ["Si", 0.3309, 0.1696, 0.6122], ["Si", 0.5005, 0.4989, 0.6127], ["Si", 0.6622, 0.8302, 0.6136], ["Si", 0.498, 0.0003, 0.6108], ["Si", 0.663, 0.3329, 0.6119], ["Si", 0.8364, 0.6695, 0.6134], ["Si", 0.8314, 0.1696, 0.6123], ["C", 0.1648, 0.6675, 0.5986], ["C", 0.3312, 0.0011, 0.5993], ["C", 0.1644, 0.1676, 0.5982], ["C", 0.3326, 0.5005, 0.5995], ["C", 0.4996, 0.8345, 0.5977], ["C", 0.4984, 0.3332, 0.5978], ["C", 0.6669, 0.6669, 0.5995], ["C", 0.8306, 0.9996, 0.6002], ["C", 0.6645, 0.1671, 0.5981], ["C", 0.8329, 0.4998, 0.5997], ["C", 0.9989, 0.8343, 0.5977], ["C", 0.9983, 0.333, 0.5979], ["Si", 0.166, 0.6668, 0.5564], ["Si", 0.3326, 0.0001, 0.5565], ["Si", 0.1662, 0.1667, 0.5562], ["Si", 0.3332, 0.4999, 0.5566], ["Si", 0.5002, 0.8335, 0.556], ["Si", 0.4997, 0.3332, 0.556], ["Si", 0.667, 0.6669, 0.5568], ["Si", 0.8326, 0.9996, 0.5569], ["Si", 0.6663, 0.1668, 0.556], ["Si", 0.8334, 0.5001, 0.5568], ["Si", 0.9997, 0.8333, 0.5562], ["Si", 0.9997, 0.3331, 0.5561], ["C", 0.1667, 0.5, 0.5423], ["C", 0.3333, 0.8333, 0.5423], ["C", 0.1667, 1.0, 0.5423], ["C", 0.3333, 0.3333, 0.5423], ["C", 0.5, 0.6667, 0.5423], ["C", 0.5, 0.1667, 0.5423], ["C", 0.6667, 0.5, 0.5423], ["C", 0.8333, 0.8333, 0.5423], ["C", 0.6667, 1.0, 0.5423], ["C", 0.8333, 0.3333, 0.5423], ["C", 0.0, 0.6667, 0.5423], ["C", 0.0, 0.1667, 0.5423], ["Si", 0.1667, 0.5, 0.5], ["Si", 0.3333, 0.8333, 0.5], ["Si", 0.1667, 1.0, 0.5], ["Si", 0.3333, 0.3333, 0.5], ["Si", 0.5, 0.6667, 0.5], ["Si", 0.5, 0.1667, 0.5], ["Si", 0.6667, 0.5, 0.5], ["Si", 0.8333, 0.8333, 0.5], ["Si", 0.6667, 1.0, 0.5], ["Si", 0.8333, 0.3333, 0.5], ["Si", 0.0, 0.6667, 0.5], ["Si", 0.0, 0.1667, 0.5], ["C", 0.1667, 0.6667, 0.4859], ["C", 0.3333, 0.0, 0.4859], ["C", 0.1667, 0.1667, 0.4859], ["C", 0.3333, 0.5, 0.4859], ["C", 0.5, 0.8333, 0.4859], ["C", 0.5, 0.3333, 0.4859], ["C", 0.6667, 0.6667, 0.4859], ["C", 0.8333, 0.0, 0.4859], ["C", 0.6667, 0.1667, 0.4859], ["C", 0.8333, 0.5, 0.4859], ["C", 0.0, 0.8333, 0.4859], ["C", 0.0, 0.3333, 0.4859], ["Si", 0.1667, 0.6667, 0.4437], ["Si", 0.3333, 0.0, 0.4437], ["Si", 0.1667, 0.1667, 0.4437], ["Si", 0.3333, 0.5, 0.4437], ["Si", 0.5, 0.8333, 0.4437], ["Si", 0.5, 0.3333, 0.4437], ["Si", 0.6667, 0.6667, 0.4437], ["Si", 0.8333, 0.0, 0.4437], ["Si", 0.6667, 0.1667, 0.4437], ["Si", 0.8333, 0.5, 0.4437], ["Si", 0.0, 0.8333, 0.4437], ["Si", 0.0, 0.3333, 0.4437], ["C", 1.0, 0.5, 0.4298], ["C", 0.1667, 0.8333, 0.4298], ["C", 0.0, 0.0, 0.4298], ["C", 0.1667, 0.3333, 0.4298], ["C", 0.3333, 0.6667, 0.4298], ["C", 0.3333, 0.1667, 0.4298], ["C", 0.5, 0.5, 0.4298], ["C", 0.6667, 0.8333, 0.4298], ["C", 0.5, 1.0, 0.4298], ["C", 0.6667, 0.3333, 0.4298], ["C", 0.8333, 0.6667, 0.4298], ["C", 0.8333, 0.1667, 0.4298], ["Si", 1.0, 0.5, 0.3874], ["Si", 0.1667, 0.8333, 0.3874], ["Si", 0.0, 0.0, 0.3874], ["Si", 0.1667, 0.3333, 0.3874], ["Si", 0.3333, 0.6667, 0.3874], ["Si", 0.3333, 0.1667, 0.3874], ["Si", 0.5, 0.5, 0.3874], ["Si", 0.6667, 0.8333, 0.3874], ["Si", 0.5, 1.0, 0.3874], ["Si", 0.6667, 0.3333, 0.3874], ["Si", 0.8333, 0.6667, 0.3874], ["Si", 0.8333, 0.1667, 0.3874], ["C", 0.1667, 0.6667, 0.3733], ["C", 0.3333, 0.0, 0.3733], ["C", 0.1667, 0.1667, 0.3733], ["C", 0.3333, 0.5, 0.3733], ["C", 0.5, 0.8333, 0.3733], ["C", 0.5, 0.3333, 0.3733], ["C", 0.6667, 0.6667, 0.3733], ["C", 0.8333, 0.0, 0.3733], ["C", 0.6667, 0.1667, 0.3733], ["C", 0.8333, 0.5, 0.3733], ["C", 0.0, 0.8333, 0.3733], ["C", 0.0, 0.3333, 0.3733], ["H", 0.1667, 0.6667, 0.3494], ["H", 0.3333, 0.0, 0.3494], ["H", 0.1667, 0.1667, 0.3494], ["H", 0.3333, 0.5, 0.3494], ["H", 0.5, 0.8333, 0.3494], ["H", 0.5, 0.3333, 0.3494], ["H", 0.6667, 0.6667, 0.3494], ["H", 0.8333, 0.0, 0.3494], ["H", 0.6667, 0.1667, 0.3494], ["H", 0.8333, 0.5, 0.3494], ["H", 0.0, 0.8333, 0.3494], ["H", 0.0, 0.3333, 0.3494], ["Si", 0.0027, 0.4988, 0.9997], ["Si", 0.1651, 0.8264, 0.9983], ["Si", 0.0, 0.9977, 0.0008], ["Si", 0.1714, 0.3339, 0.001], ["Si", 0.3386, 0.6676, 0.0001], ["Si", 0.333, 0.1645, 0.9998], ["Si", 0.501, 0.5004, 0.0002], ["Si", 0.6688, 0.833, 0.0008], ["Si", 0.4992, 0.0017, 0.9995], ["Si", 0.6661, 0.3303, 0.9997], ["Si", 0.8349, 0.6664, 0.0009], ["Si", 0.834, 0.1685, 0.0007], ["C", 0.1693, 0.6643, 0.0134], ["C", 0.3302, 0.9966, 0.0131], ["C", 0.1671, 0.1645, 0.014], ["C", 0.3363, 0.5015, 0.0148], ["C", 0.5027, 0.8361, 0.0136], ["C", 0.5003, 0.3326, 0.0134], ["C", 0.6678, 0.6656, 0.0144], ["C", 0.8343, 0.0008, 0.0139], ["C", 0.6659, 0.1654, 0.0145], ["C", 0.8344, 0.4984, 0.0133], ["C", 0.0023, 0.8318, 0.0142], ["C", 0.0032, 0.3338, 0.0139], ["Si", 0.1671, 0.6661, 0.0559], ["Si", 0.3321, 0.999, 0.0557], ["Si", 0.1667, 0.1659, 0.0562], ["Si", 0.3339, 0.5005, 0.0565], ["Si", 0.5006, 0.8342, 0.0561], ["Si", 0.5001, 0.3332, 0.0559], ["Si", 0.6666, 0.6661, 0.0564], ["Si", 0.8332, 0.0002, 0.0562], ["Si", 0.6661, 0.1662, 0.0563], ["Si", 0.8334, 0.4995, 0.0559], ["Si", 0.0009, 0.8331, 0.0562], ["Si", 0.0008, 0.3338, 0.0562], ["C", 0.1667, 0.5, 0.0702], ["C", 0.3333, 0.8333, 0.0702], ["C", 0.1667, 1.0, 0.0702], ["C", 0.3333, 0.3333, 0.0702], ["C", 0.5, 0.6667, 0.0702], ["C", 0.5, 0.1667, 0.0702], ["C", 0.6667, 0.5, 0.0702], ["C", 0.8333, 0.8333, 0.0702], ["C", 0.6667, 1.0, 0.0702], ["C", 0.8333, 0.3333, 0.0702], ["C", 0.0, 0.6667, 0.0702], ["C", 0.0, 0.1667, 0.0702], ["Si", 0.1667, 0.5, 0.1126], ["Si", 0.3333, 0.8333, 0.1126], ["Si", 0.1667, 1.0, 0.1126], ["Si", 0.3333, 0.3333, 0.1126], ["Si", 0.5, 0.6667, 0.1126], ["Si", 0.5, 0.1667, 0.1126], ["Si", 0.6667, 0.5, 0.1126], ["Si", 0.8333, 0.8333, 0.1126], ["Si", 0.6667, 1.0, 0.1126], ["Si", 0.8333, 0.3333, 0.1126], ["Si", 0.0, 0.6667, 0.1126], ["Si", 0.0, 0.1667, 0.1126], ["C", 0.1667, 0.6667, 0.1267], ["C", 0.3333, 0.0, 0.1267], ["C", 0.1667, 0.1667, 0.1267], ["C", 0.3333, 0.5, 0.1267], ["C", 0.5, 0.8333, 0.1267], ["C", 0.5, 0.3333, 0.1267], ["C", 0.6667, 0.6667, 0.1267], ["C", 0.8333, 0.0, 0.1267], ["C", 0.6667, 0.1667, 0.1267], ["C", 0.8333, 0.5, 0.1267], ["C", 0.0, 0.8333, 0.1267], ["C", 0.0, 0.3333, 0.1267], ["Si", 0.1667, 0.6667, 0.1688], ["Si", 0.3333, 0.0, 0.1688], ["Si", 0.1667, 0.1667, 0.1688], ["Si", 0.3333, 0.5, 0.1688], ["Si", 0.5, 0.8333, 0.1688], ["Si", 0.5, 0.3333, 0.1688], ["Si", 0.6667, 0.6667, 0.1688], ["Si", 0.8333, 0.0, 0.1688], ["Si", 0.6667, 0.1667, 0.1688], ["Si", 0.8333, 0.5, 0.1688], ["Si", 0.0, 0.8333, 0.1688], ["Si", 0.0, 0.3333, 0.1688], ["C", 1.0, 0.5, 0.1828], ["C", 0.1667, 0.8333, 0.1828], ["C", 0.0, 0.0, 0.1828], ["C", 0.1667, 0.3333, 0.1828], ["C", 0.3333, 0.6667, 0.1828], ["C", 0.3333, 0.1667, 0.1828], ["C", 0.5, 0.5, 0.1828], ["C", 0.6667, 0.8333, 0.1828], ["C", 0.5, 1.0, 0.1828], ["C", 0.6667, 0.3333, 0.1828], ["C", 0.8333, 0.6667, 0.1828], ["C", 0.8333, 0.1667, 0.1828], ["Si", 1.0, 0.5, 0.2251], ["Si", 0.1667, 0.8333, 0.2251], ["Si", 0.0, 0.0, 0.2251], ["Si", 0.1667, 0.3333, 0.2251], ["Si", 0.3333, 0.6667, 0.2251], ["Si", 0.3333, 0.1667, 0.2251], ["Si", 0.5, 0.5, 0.2251], ["Si", 0.6667, 0.8333, 0.2251], ["Si", 0.5, 1.0, 0.2251], ["Si", 0.6667, 0.3333, 0.2251], ["Si", 0.8333, 0.6667, 0.2251], ["Si", 0.8333, 0.1667, 0.2251], ["C", 0.1667, 0.6667, 0.2392], ["C", 0.3333, 0.0, 0.2392], ["C", 0.1667, 0.1667, 0.2392], ["C", 0.3333, 0.5, 0.2392], ["C", 0.5, 0.8333, 0.2392], ["C", 0.5, 0.3333, 0.2392], ["C", 0.6667, 0.6667, 0.2392], ["C", 0.8333, 0.0, 0.2392], ["C", 0.6667, 0.1667, 0.2392], ["C", 0.8333, 0.5, 0.2392], ["C", 0.0, 0.8333, 0.2392], ["C", 0.0, 0.3333, 0.2392], ["H", 0.1667, 0.6667, 0.2631], ["H", 0.3333, 0.0, 0.2631], ["H", 0.1667, 0.1667, 0.2631], ["H", 0.3333, 0.5, 0.2631], ["H", 0.5, 0.8333, 0.2631], ["H", 0.5, 0.3333, 0.2631], ["H", 0.6667, 0.6667, 0.2631], ["H", 0.8333, 0.0, 0.2631], ["H", 0.6667, 0.1667, 0.2631], ["H", 0.8333, 0.5, 0.2631], ["H", 0.0, 0.8333, 0.2631], ["H", 0.0, 0.3333, 0.2631], ["O", 0.2977, 0.8881, 0.7499], ["O", 0.455, 0.2849, 0.9152], ["Ta", 0.3267, 0.3351, 0.9353], ["O", 0.8399, 0.7721, 0.7047], ["Nb", 0.603, 0.5816, 0.8369], ["O", 0.1436, 0.6338, 0.8985], ["O", 0.5273, 0.1992, 0.696], ["O", 0.9412, 0.2834, 0.9099], ["O", 0.3438, 0.6905, 0.6479], ["O", 0.8662, 0.9894, 0.9118], ["O", 0.3808, 0.9952, 0.8997], ["O", 0.8717, 0.07, 0.861], ["O", 0.6185, 0.1235, 0.7633], ["O", 0.0269, 0.2042, 0.6963], ["O", 0.8311, 0.0543, 0.7975], ["Ta", 0.0224, 0.373, 0.6813], ["Ta", 0.1767, 0.582, 0.8494], ["O", 0.1961, 0.338, 0.9653], ["O", 0.6561, 0.1869, 0.9141], ["Ta", 0.7123, 0.6594, 0.7369], ["O", 0.5064, 0.4858, 0.649], ["O", 0.3794, 0.5132, 0.9141], ["Ta", 0.4917, 0.8373, 0.6728], ["O", 0.4878, 0.0125, 0.9631], ["O", 0.3765, 0.3621, 0.7981], ["O", 0.8494, 0.388, 0.7971], ["O", 0.4434, 0.4159, 0.8524], ["O", 0.014, 0.4895, 0.6491], ["O", 0.0515, 0.6367, 0.765], ["Ta", 0.4365, 0.9782, 0.8564], ["O", 0.9979, 0.4958, 0.9623], ["O", 0.9548, 0.805, 0.8013], ["Ta", 0.1571, 0.16, 0.6773], ["Ta", 0.4726, 0.1262, 0.9306], ["Ta", 0.9413, 0.9621, 0.7854], ["O", 0.8382, 0.3245, 0.6979], ["O", 0.301, 0.6472, 0.7613], ["O", 0.1154, 0.1471, 0.8037], ["O", 0.3646, 0.6771, 0.9635], ["O", 0.4158, 0.1471, 0.8509], ["O", 0.8245, 0.1876, 0.6488], ["O", 0.0397, 0.611, 0.8309], ["O", 0.2659, 0.5494, 0.8169], ["O", 0.8627, 0.4989, 0.9177], ["O", 0.3284, 0.7751, 0.8566], ["Ta", 0.6746, 0.1772, 0.6787], ["O", 0.1324, 0.9968, 0.697], ["O", 0.7879, 0.8362, 0.7595], ["O", 0.1071, 0.3885, 0.8636], ["Ta", 0.2445, 0.2039, 0.7672], ["O", 0.5056, 0.9998, 0.6488], ["Nb", 0.8678, 0.832, 0.9365], ["Ta", 0.3719, 0.5383, 0.7786], ["O", 0.6845, 0.7605, 0.8584], ["O", 0.645, 0.3177, 0.6489], ["O", 0.8347, 0.1879, 0.9647], ["O", 0.3269, 0.3044, 0.698], ["O", 0.9275, 0.2603, 0.7503], ["O", 0.1507, 0.8341, 0.6491], ["O", 0.538, 0.8362, 0.9091], ["O", 0.3047, 0.0954, 0.7993], ["O", 0.4476, 0.9747, 0.8126], ["Ta", 0.7107, 0.912, 0.8834], ["O", 0.6388, 0.8196, 0.6505], ["O", 0.5191, 0.602, 0.7474], ["O", 0.7758, 0.572, 0.7636], ["O", 0.4949, 0.5051, 0.9631], ["O", 0.2421, 0.3719, 0.7547], ["O", 0.6716, 0.8194, 0.9641], ["Ta", 0.9147, 0.5939, 0.7956], ["O", 0.1359, 0.5088, 0.7088], ["O", 0.1545, 0.7971, 0.962], ["O", 0.0129, 0.0012, 0.6489], ["Ta", 0.5073, 0.3589, 0.6798], ["O", 0.6392, 0.0032, 0.6959], ["O", 0.3981, 0.1862, 0.7504], ["Ta", 0.0012, 0.8076, 0.6795], ["O", 0.9953, 0.7988, 0.9137], ["O", 0.6191, 0.013, 0.8641], ["Ta", 0.0291, 0.2074, 0.8838], ["Ta", 0.8246, 0.3189, 0.9359], ["O", 0.8422, 0.6788, 0.9641], ["O", 0.0711, 0.0386, 0.7527], ["O", 0.9876, 0.9803, 0.9644], ["Ta", 0.5058, 0.6851, 0.9356], ["O", 0.6875, 0.7125, 0.9155], ["O", 0.3403, 0.1726, 0.9626], ["O", 0.8568, 0.6829, 0.6495], ["O", 0.1606, 0.1609, 0.8603], ["Nb", 0.8107, 0.2073, 0.7796], ["Ta", 0.4212, 0.0421, 0.774], ["Ta", 0.1965, 0.6927, 0.7327], ["O", 0.065, 0.7135, 0.705], ["Ta", 0.0452, 0.6579, 0.9288], ["O", 0.3712, 0.7684, 0.7056], ["Ta", 0.3082, 0.224, 0.8335], ["O", 0.1473, 0.3229, 0.6492], ["O", 0.6294, 0.4969, 0.7059], ["O", 0.5479, 0.6459, 0.8047], ["O", 0.7437, 0.5452, 0.825], ["O", 0.1601, 0.2135, 0.9141], ["O", 0.6656, 0.3182, 0.9631], ["O", 0.3257, 0.1863, 0.6488]]}, "definitions": "The barrier for holes is the channel's valence edge less the insulator's, and that for electrons is the insulator's conduction edge less the channel's. By our own rule, the glass's valence edge passes over one filled level for every 20 anions, which in oxides usually puts it 0.2 to 0.7 eV under the highest, and with nitrogen can put it further. Its conduction edge passes over up to as many empty levels that are spread over fewer than ten atoms.", "run_times": ["r²SCAN and HSE06 on the channel's crystal (8 atoms): 8 s on 16 vCPUs (Intel Xeon).", "melt, quench and vibrations of the glass with PET-MAD, 6 runs (98 atoms): 965 to 2,458 s each on 4 vCPUs (AMD EPYC, Intel Xeon).", "r²SCAN relaxation of the glass in the DFT code, 6 runs (98 atoms): 195 to 579 s each on 16 vCPUs (AMD EPYC, Intel Xeon).", "levels of the glass in the DFT code, once with HSE06 and twice with dielectric-dependent PBE0, 6 runs (98 atoms): 255 to 442 s each on 16 vCPUs (AMD EPYC, Intel Xeon).", "melt and quench of the insulator on the channel with PET-MAD, 10 runs (271 atoms): 1,067 to 1,837 s each on 16 vCPUs (AMD EPYC).", "r²SCAN relaxation of the stack in the DFT code, 10 runs (367 atoms): 214 to 803 s each on 16 vCPUs (AMD EPYC, Intel Xeon)."]}